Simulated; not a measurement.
{"formula": "Co16Ni13", "space_group": "I-43m", "property": "magnetic moments under pressure", "method": {"name": "r²SCAN, from cells of slightly less and more volume with the shape and atoms relaxed, at 0 K", "program": "dft", "known_error": "In our tests of r²SCAN on three strongly magnetic metals, the net moment's fall with pressure was within 12% of the measured one in two of them, but three times too small in YFe₂, and in 29 crystals whose d ln m/d ln V was 1 or more, another meta-GGA found no magnetic order in half, and typically differed by a factor of two in the rest."}, "notes": ["The remaining notes are on the crystal's structure and ground state.", "r²SCAN puts the magnetic metals Cr, Fe and Co too low in energy beside many of their compounds, so one that has been made can seem unstable, most of all where that element is among its competing phases.", "r²SCAN can give a metal moments that are too large, or that the real one lacks, and can choose the wrong order."], "structure": {"cell": {"a": 8.563}, "sites": [["Co", "8c", 0.1778, 0.1778, 0.1778], ["Co", "24g", 0.0909, 0.0909, 0.7191], ["Ni", "2a", 0, 0, 0], ["Ni", "24g", 0.1419, 0.1419, 0.4598]], "relaxed_in": "r²SCAN", "starting_structure": "a calculated one from the Open Quantum Materials Database"}, "values": {"log_moment_slope_with_log_volume": 0.61, "hydrostatic_bulk_modulus_GPa": 209}, "ground_state": {"method": "r²SCAN", "program": "dft", "energy_above_hull_meV_per_atom": 98, "magnetic_order": "ferromagnetic"}, "notes_on_the_results": {"notes": ["With 2% less and more volume (steps of 0.02 in ln V), and the shape and atoms relaxed, in the same magnetic order, the pressure changes by +4.36 and −3.98 GPa, which is a bulk modulus of 209 GPa.", "The integral of the spin density's size, which is 1.57 μB per atom, changes by −1.26% when squeezed and by +1.17% when stretched, so d ln m/d ln V is 0.61. The net moment changes by −0.460 and +0.414 μB per formula unit."]}, "run_times": {"this_property": ["r²SCAN relaxation in a fixed cell, 3 runs (29 atoms, 7×7×7 k-mesh, spin-polarised): from 1.9 min (3 steps) to 2.4 min (4 steps) on 16 vCPUs (Intel Xeon), summing to 6.6 min."]}}